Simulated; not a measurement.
{"material": "Pm-3m FeRh(100) on Pca2₁ PtGeSe(010)", "family": "metals on semiconductors and insulators", "design": {"substrate": "PtGeSe", "film": "FeRh", "fit": 1}, "method": "One abrupt interface between two stoichiometric slabs in vacuum, at 0 K, with the film strained to the substrate. Indices are on the axes of each space group's standard setting. Each crystal was relaxed beforehand in r²SCAN+rVV10 in VASP. The learned potential PET-MAD ranked its faces and endings, and with D3 chose the arrangement, and but for magnetic metals and some other magnets set the film's thinning and inner displacements and each slab's far face, which DFT holds as they are. r²SCAN+rVV10 in our DFT code (PAW, 480 eV, dipole correction) relaxed up to 6 Å on each side of the interface, and the same atoms of each slab alone, for up to three pairs of endings. The values are those of the pair with the highest work of separation less the cost of its two cuts, which is the potential's less what the bare slabs gain in DFT. Band edges are those of the unstrained bulk crystals in HSE06, plus any spin–orbit shift from r²SCAN in VASP, lined up by the atoms' potentials in each slab's middle, and followed to the interface along any field there.", "check_against_measurements": {"summary": "The barriers were compared with published measurements on 249 pairs, whatever face was measured and with a pair's two barriers related by its measured gap, and were 0.45 eV off for electrons and 0.53 for holes (root mean square), with the largest misses on wide gaps. Their differences between two substrates under one metal beat predicting none, though for electrons only narrowly without the gaps of over 5 eV, but those between two metals on one substrate didn't: they were 0.44 eV off against 0.38, though 70% of those measured at 0.2 eV or more had the right sign. The works were compared with those of 62 pairs, mostly from liquid drops on ceramics or glass and then raised by 28% (the median by which the solid metals' calculated surface energies exceed their liquids' measured surface tensions), and were 0.76 J/m² too high on average, most of all on nitrides, SiC and diamond, and their differences were worse than predicting none (1.04 against 0.54 J/m²). The dipole is unchecked. Where two metals' barriers were calculated to differ by 0.65 eV or more, the measured difference was typically a third of that, so a ranking of metals is the calculation's, and may not hold in real contacts. The 25 electron barriers that were calculated at 0.6 eV or less, with 1.5 eV or more for holes, were 0.5 eV too low on average. About a fifth of the library was added after this comparison: most of its magnets, ordered alloys and semimetals, every crystal of over 24 atoms, and those with Pr, Nd or a noble gas. Eleven electron barriers with those metals, seven of them Cr's, were then 0.77 eV off, or 0.43 without Cr on BN, which was 2.2 eV too low. Three more were stopped unfinished.", "properties": {"electron barrier": {"bar": "missed, with an error in a change of substrate of 0.63 eV, against a bar of 0.40 and 1.31 for predicting no change", "least_change_taken_as_resolved": "0.65 eV"}, "hole barrier": {"bar": "missed, with an error in a change of substrate of 0.80 eV, against a bar of 0.40 and 1.71 for predicting no change", "least_change_taken_as_resolved": "0.8 eV"}}, "failed": {"a barrier's change between two metals on one substrate": "an error of 0.44 eV, against a bar of 0.40 and 0.38 for predicting no change", "work of separation": "an error in a change of 1.04 J/m², against a bar of 0.45 and 0.54 for predicting no change"}}, "known_limit": "Against measurements of liquid metals on crystals with a gap, this method's works of separation did worse than predicting no change. They are those of ideal, clean faces, and can be many times the measured ones, above all on diamond, SiC and nitrides.", "warnings": ["r²SCAN often makes a magnetic metal's moments too large, as it may FeRh's.", "Nothing tests how far the two crystals would react in time, or whether this interface could be grown. Other faces, endings or oxygen contents can give very different values."], "substrate": {"formula": "PtGeSe", "space_group": "Pca2_1", "lattice_lengths_A": [6.037, 6.093, 6.01], "face": "(010)", "cells_in_the_ending": 1, "outer_planes_before_relaxing": "Se₂, Pt₂ at 0.8 Å, Ge₂ at 1.5 Å, Ge₂ at 3.0 Å", "on_the_relaxed_bare_face": "each element's outermost atom lies at a depth of 0.0 Å for Se, 0.9 Å for Pt and 1.4 Å for Ge", "hse06_gap_eV": 0.9, "r2scan_rvv10_gap_without_spin_orbit_coupling_eV": 0.67, "spin_orbit_coupling_included": true, "bare_ionisation_energy_eV": 5.89, "bare_electron_affinity_eV": 4.99}, "film": {"formula": "FeRh", "space_group": "Pm-3m", "lattice_lengths_A": [2.984, 2.984, 2.984], "face": "(100)", "cells_in_the_ending": 1, "outer_planes_before_relaxing": "Rh, Fe at 1.5 Å, Rh at 3.0 Å", "on_the_relaxed_bare_face": "each element's outermost atom lies at a depth of 0.0 Å for Rh and 1.3 Å for Fe", "note": "The lattice lengths are the unstrained crystal's, and the bare levels the strained film's.", "bare_work_function_eV": 4.3}, "fit": "4 cells of FeRh(100) on 1 of PtGeSe(010), with [001] along [001], in 36.3 Å² and 80 atoms; the film is strained by +1.1% and +0.7% in the plane and −1.0% along its normal", "values": {"electron_barrier_eV": 0.34, "hole_barrier_eV": 0.55, "work_of_separation_J_per_m2": 2.1, "shortest_distance_across_A": 2.5, "interface_dipole_eV": -1.03}, "standard_errors": {}, "definitions": {"electron_barrier_eV": "The substrate's conduction edge less the Fermi level.", "hole_barrier_eV": "The Fermi level less the substrate's valence edge.", "work_of_separation_J_per_m2": "The energy to part the interface into two relaxed slabs, with the film still strained.", "shortest_distance_across_A": "The shortest distance between an atom of the substrate and one of the film.", "interface_dipole_eV": "How far joining raises the film's levels against the substrate's, from where a common vacuum level puts them."}, "search": ["the learned potential PET-MAD, with D3's dispersion, relaxed 32 placings of 2 pairs of endings, and has a work of separation of 2.46 J/m² for this one", "PtGeSe ends, before relaxing and in one cell of its face, in Se₂, Pt₂ at 0.8 Å, Ge₂ at 1.5 Å, Ge₂ at 3.0 Å", "FeRh ends, before relaxing and in one cell of its face, in Rh, Fe at 1.5 Å, Rh at 3.0 Å", "the potential has no spin, and was given V in place of Fe", "in the search, magnetic FeRh kept its bulk's structure throughout"], "other_endings": ["in the same DFT with FeRh ending in Fe, Rh at 1.5 Å, Fe at 3.0 Å, which ranks 0.16 J/m² behind: electron barrier 0.17 eV, hole barrier 0.73 eV, dipole −1.51 eV and work of separation 2.12 J/m², with a bare work function of 3.65 eV for FeRh and Fe–Se nearest across (its joined cell's furthest atom, of Fe, moved 0.38 Å; less sure, for charge in r²SCAN's own bands)"], "bonding": "shortest distance across 2.50 Å (Rh–Se, the film's atom first); contacts within 1.17 times their covalent radii and 0.7 Å of both atoms' shortest: Rh–Se 11.0 per nm² at 2.50–2.60 Å, Rh–Pt 5.5 per nm² at 2.86 Å", "magnetism": ["bulk FeRh is ferromagnetic, with 3.4 µB on Fe and 1.1 µB on Rh and 4.4 µB for each formula unit, which came lowest from 4 collinear starts in VASP's r²SCAN before it was relaxed, by 55 meV for each magnetic atom; longer and non-collinear orders weren't tried, and the real crystal's may differ", "in our DFT code's spheres, which differ from VASP's, its magnetic atoms nearest the interface have 3.4 µB on Fe, against 3.4 µB on Fe at the bare face; inside the slab they have 3.5 µB on Fe", "with spins started as in the bulk, the joined cell has 70.1 µB, and its parts 71.3"], "moments_of_the_structures_atoms_bohr_magnetons": [-0.0, -0.0, -0.0, -0.0, -0.0, -0.0, -0.0, -0.0, -0.0, -0.0, -0.0, -0.0, -0.0, -0.0, -0.0, -0.0, -0.0, -0.0, -0.0, -0.0, -0.0, -0.0, -0.0, -0.0, -0.0, -0.0, -0.0, -0.0, -0.0, -0.0, -0.0, -0.0, -0.0, -0.0, 0.0, 0.0, -0.01, -0.01, -0.02, -0.02, -0.02, -0.02, 0.01, 0.01, 0.0, 0.0, 0.01, 0.01, 3.4, 1.04, 3.44, 1.1, 3.46, 1.1, 3.44, 0.97, 3.4, 1.03, 3.44, 1.1, 3.46, 1.1, 3.43, 0.89, 3.39, 1.03, 3.44, 1.1, 3.46, 1.1, 3.4, 0.89, 3.39, 1.04, 3.44, 1.1, 3.46, 1.1, 3.4, 0.97], "structure": {"cell_A": [[6.01, 0.0, 0.0], [0.0, 6.037, 0.0], [0.0, 0.0, 48.0]], "symbols": "Se Se Pt Pt Ge Ge Ge Ge Pt Pt Se Se Se Se Pt Pt Ge Ge Ge Ge Pt Pt Se Se Se Se Pt Pt Ge Ge Ge Ge Pt Pt Se Se Se Se Pt Pt Ge Ge Ge Ge Pt Pt Se Se Fe Rh Fe Rh Fe Rh Fe Rh Fe Rh Fe Rh Fe Rh Fe Rh Fe Rh Fe Rh Fe Rh Fe Rh Fe Rh Fe Rh Fe Rh Fe Rh", "substrate_atoms": 48, "positions_from_the_learned_potential_A": [[3.71, 5.34, 6.51], [0.71, 3.72, 6.51], [5.99, 6.03, 7.39], [2.98, 3.03, 7.39], [2.28, 0.7, 7.93], [5.29, 2.32, 7.93], [5.25, 5.31, 9.57], [2.25, 3.74, 9.57], [3.0, 6.0, 10.22], [6.0, 3.06, 10.22], [0.68, 0.71, 10.97], [3.69, 2.31, 10.97], [3.7, 5.33, 12.65], [0.69, 3.72, 12.65], [0.02, 0.05, 13.4], [3.03, 2.97, 13.4], [2.3, 0.72, 14.1], [5.3, 2.3, 14.1], [5.3, 5.32, 15.62], [2.3, 3.73, 15.62], [3.03, 5.98, 16.32], [0.02, 3.07, 16.32], [0.69, 0.7, 17.08], [3.7, 2.32, 17.08], [3.7, 5.33, 18.74], [0.69, 3.72, 18.74], [0.02, 0.05, 19.49], [3.03, 2.97, 19.49], [2.3, 0.72, 20.19], [5.3, 2.3, 20.19], [5.3, 5.32, 21.72], [2.3, 3.73, 21.72], [3.03, 5.98, 22.42], [0.02, 3.07, 22.42], [0.69, 0.7, 23.17], [3.7, 2.32, 23.17], [3.69, 5.33, 24.83], [0.69, 3.72, 24.84], [0.01, 0.04, 25.58], [3.02, 2.98, 25.58], [2.29, 0.72, 26.25], [5.29, 2.29, 26.25], [5.25, 5.27, 27.82], [2.24, 3.78, 27.82], [3.02, 6.0, 28.48], [0.01, 3.06, 28.49], [0.66, 0.7, 29.22], [3.67, 2.31, 29.21], [3.63, 1.49, 41.49], [5.13, 6.02, 40.01], [3.63, 1.49, 38.53], [5.13, 6.02, 37.06], [3.63, 1.49, 35.58], [5.13, 6.02, 34.1], [3.63, 1.49, 32.63], [5.13, 6.02, 31.15], [0.62, 1.49, 41.49], [2.12, 6.02, 40.01], [0.62, 1.49, 38.53], [2.12, 6.02, 37.06], [0.62, 1.49, 35.58], [2.12, 6.02, 34.1], [0.62, 1.49, 32.63], [2.12, 6.02, 31.15], [3.63, 4.51, 41.49], [5.13, 3.0, 40.01], [3.63, 4.51, 38.53], [5.13, 3.0, 37.06], [3.63, 4.51, 35.58], [5.13, 3.0, 34.1], [3.63, 4.51, 32.63], [5.13, 3.0, 31.15], [0.62, 4.51, 41.49], [2.12, 3.0, 40.01], [0.62, 4.51, 38.53], [2.12, 3.0, 37.06], [0.62, 4.51, 35.58], [2.12, 3.0, 34.1], [0.62, 4.51, 32.63], [2.12, 3.0, 31.15]], "relaxed_positions_A": [[3.71, 5.34, 6.51], [0.71, 3.72, 6.51], [5.99, 6.03, 7.39], [2.98, 3.03, 7.39], [2.28, 0.7, 7.93], [5.29, 2.32, 7.93], [5.25, 5.31, 9.57], [2.25, 3.74, 9.57], [3.0, 6.0, 10.22], [6.0, 3.06, 10.22], [0.68, 0.71, 10.97], [3.69, 2.31, 10.97], [3.7, 5.33, 12.65], [0.69, 3.72, 12.65], [0.02, 0.05, 13.4], [3.03, 2.97, 13.4], [2.3, 0.72, 14.1], [5.3, 2.3, 14.1], [5.3, 5.32, 15.62], [2.3, 3.73, 15.62], [3.03, 5.98, 16.32], [0.02, 3.07, 16.32], [0.69, 0.7, 17.08], [3.7, 2.32, 17.08], [3.7, 5.33, 18.74], [0.69, 3.72, 18.74], [0.02, 0.05, 19.49], [3.03, 2.97, 19.49], [2.3, 0.72, 20.19], [5.3, 2.3, 20.19], [5.3, 5.32, 21.72], [2.3, 3.73, 21.72], [3.03, 5.98, 22.42], [0.02, 3.07, 22.42], [0.69, 0.7, 23.17], [3.7, 2.32, 23.17], [3.7, 5.34, 24.83], [0.7, 3.73, 24.83], [0.03, 0.05, 25.59], [3.03, 2.97, 25.59], [2.3, 0.72, 26.27], [5.31, 2.3, 26.27], [5.31, 5.3, 27.83], [2.31, 3.76, 27.82], [3.07, 5.98, 28.51], [0.07, 3.09, 28.51], [0.74, 0.72, 29.25], [3.74, 2.3, 29.24], [3.62, 1.48, 41.43], [5.12, 6.01, 39.96], [3.62, 1.48, 38.48], [5.12, 6.01, 37.0], [3.62, 1.48, 35.51], [5.12, 6.01, 34.05], [3.62, 1.46, 32.53], [5.13, 6.02, 31.15], [0.61, 1.48, 41.43], [2.12, 6.01, 39.96], [0.61, 1.48, 38.48], [2.12, 6.01, 37.0], [0.61, 1.48, 35.51], [2.12, 6.01, 34.06], [0.61, 1.5, 32.53], [2.11, 6.01, 31.2], [3.62, 4.5, 41.43], [5.12, 2.99, 39.96], [3.62, 4.5, 38.48], [5.12, 2.99, 37.0], [3.62, 4.5, 35.51], [5.12, 3.0, 34.06], [3.62, 4.5, 32.51], [5.12, 3.0, 31.21], [0.61, 4.5, 41.43], [2.12, 2.99, 39.96], [0.61, 4.5, 38.48], [2.12, 2.99, 37.0], [0.61, 4.5, 35.51], [2.12, 3.0, 34.05], [0.61, 4.5, 32.51], [2.13, 2.98, 31.15]], "largest_force_eV_per_A": 0.055}, "notes_on_the_results": {"warnings": ["Real FeRh is ferromagnetic only above about 370 K, and an antiferromagnet below that (Barton et al., Sci. Rep. 7, 44397)."]}, "run_times": ["structure search with the learned potential PET-MAD and D3 (80 atoms): 128 s on 16 vCPUs (Intel Xeon).", "r²SCAN+rVV10 potentials and edges of a bulk crystal in our DFT code (12 atoms): 9 s on 16 vCPUs (AMD EPYC).", "HSE06 band edges of a bulk crystal in our DFT code (12 atoms): 22 s on 16 vCPUs (AMD EPYC).", "r²SCAN+rVV10 relaxation of a slab in our DFT code, 7 runs (32 to 80 atoms): 157 to 4,015 s each on 16 vCPUs (AMD EPYC, Intel Xeon).", "r²SCAN+rVV10 single point of a slab in our DFT code, 2 runs (80 atoms): 521 to 625 s each on 60 vCPUs (AMD EPYC, Intel Xeon).", "r²SCAN+rVV10 single point of a slab in our DFT code, 3 runs (32 to 48 atoms): 73 to 281 s each on 16 vCPUs (Intel Xeon)."]}